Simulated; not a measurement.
{"material": "amorphous La₀.₆Sc₀.₄O₁.₅ on SiGe", "family": "amorphous insulators on silicon, germanium and other cubic channels", "design": {"channel": "SiGe", "host": "La", "guest": "Sc", "share": 0.4, "nitrogen": 0}, "what": "one periodic stack of amorphous La₀.₆Sc₀.₄O₁.₅ and SiGe(001), with two interfaces", "formula": "La26Sc18Ge44O82Si44", "method": "A stack is periodic, with two abrupt interfaces on SiGe(001), and has no native oxide, interlayer, hydrogen or fixed charge. The insulator has just enough extra anions to take the electrons of the faces' cut bonds. The channel is an unstrained, ordered cell of eight atoms, and not a random alloy. The insulator was melted and quenched between the faces by the learned potential PET-MAD, with every mass set to 25 u, under restraints that keep the channel whole, its back bonds free of anions, the anions apart and the film unpolarised. Then r²SCAN relaxed it for up to about eight steps at one k-point, with the channel's inner planes held, and lined up the two sides by the potentials at their atoms. The insulator's edges are medians over 6 cells of the glass alone, which PET-MAD quenched and r²SCAN relaxed. They are from PBE0 with 1/ε∞ of exact exchange, in one snapshot of PET-MAD's zero-point and 300 K vibrations. The channel's edges are HSE06's at r²SCAN's lattice, with the valence edge raised as spin–orbit coupling raises r²SCAN's. The code is our DFT code, but for the channel's lattice and spin–orbit shift and the glass's ε∞, which are VASP's.", "check_against_measurements": {"summary": "This method failed its check, against internal photoemission from one group on 12 channels and photoemission from seven groups on silicon. Between channels, a change in the insulator's conduction edge over the channel's valence edge was 0.68 eV off (root mean square), where 0.5 was allowed and predicting no change gives 0.70. A change of insulator was 0.69 eV off for electrons, against 0.64, and 0.87 for holes, against 0.92. Without silica, both were about twice as far off as predicting no change. Against internal photoemission, the conduction edges of insulators other than silica lay 0.5 eV too low on silicon, on average, and 0.5 eV too high on germanium. Barriers for holes were 0.7 eV too high on average, and Al₂O₃'s and HfO₂'s on silicon 0.9 to 2.3 eV too high. Nine of the alloy channels weren't compared, SiGe among them. The channel's gap, which the barrier for electrons subtracts, is unchecked, as are the density, the permittivity and the bonds.", "properties": {}}, "caveats": ["The potential feels no long-range field, and it sets where the ions near the interface end up, and so the interface's dipole. Melting eight pairs again in r²SCAN moved their mean barriers by up to 0.7 eV, and the standard errors leave that out.", "A stack has a gap if r²SCAN gives it over 0.3 eV at its one k-point. The others are averaged in, and the mean is unsound if they are the majority.", "By our own rule, a cell is partly crystallised if its cations' strongest Bragg peak is over half a perfect crystal's. Glassy ones have 0.15 to 0.4 of it, and some lie between.", "The hybrid's gaps of these glasses can miss those of real films by about 2 eV either way. Silica's is 9.9 eV against a measured 8.9 (Afanas'ev and Stesmans, 2000)."], "this_stack": {"electron_barrier_ev": 2.822, "hole_barrier_ev": 1.669, "r2scan_gap_at_one_k_point_ev": 0.331}, "mean_of_all_stacks": {"electron_barrier_ev": 2.209, "hole_barrier_ev": 2.282, "percent_with_a_gap": 70.0}, "partly_crystallised": false, "strongest_bragg_peak_of_the_cations": 0.256, "mean_atom_of_the_channel_faces": {"bonds_to_insulator_anions": 1.875, "bonds_to_insulator_cations": 0.0, "bonds_along_the_face": 0.125, "share_with_under_four_bonds": 0.0}, "largest_force_left_ev_angstrom": 0.11, "quench_ps": 13.8, "structure_from_learned_potential": {"lattice_angstrom": [[11.106, 0.0, 0.0], [0.0, 11.106, 0.0], [0.0, 0.0, 31.641]], "sites_fractional": [["Si", 0.0483, 0.0317, 0.4328], ["Ge", 0.2025, 0.2004, 0.4339], ["Si", 0.02, 0.5138, 0.4409], ["Ge", 0.2391, 0.7248, 0.4393], ["Si", 0.5175, 0.0287, 0.4429], ["Ge", 0.7394, 0.2306, 0.4389], ["Si", 0.5265, 0.5216, 0.439], ["Ge", 0.7333, 0.735, 0.4357], ["Si", 0.1187, 0.371, 0.3958], ["Ge", 0.3806, 0.1273, 0.3951], ["Si", 0.1292, 0.8708, 0.394], ["Ge", 0.3855, 0.6219, 0.3942], ["Si", 0.6244, 0.3758, 0.3957], ["Ge", 0.8834, 0.1201, 0.3947], ["Si", 0.6109, 0.878, 0.397], ["Ge", 0.8826, 0.6218, 0.3952], ["Si", 0.0005, 0.2507, 0.3505], ["Ge", 0.2527, 0.9996, 0.3508], ["Si", 0.0026, 0.7502, 0.3512], ["Ge", 0.2482, 0.4973, 0.3524], ["Si", 0.5032, 0.2528, 0.3513], ["Ge", 0.7454, 0.9964, 0.3526], ["Si", 0.5008, 0.7527, 0.3507], ["Ge", 0.7503, 0.4992, 0.3517], ["Si", 0.1223, 0.125, 0.3071], ["Ge", 0.3778, 0.375, 0.3071], ["Si", 0.1223, 0.625, 0.3071], ["Ge", 0.3778, 0.875, 0.3071], ["Si", 0.6223, 0.125, 0.3071], ["Ge", 0.8778, 0.375, 0.3071], ["Si", 0.6223, 0.625, 0.3071], ["Ge", 0.8778, 0.875, 0.3071], ["Si", 0.0027, 0.0, 0.2633], ["Ge", 0.2472, 0.25, 0.2633], ["Si", 0.0027, 0.5, 0.2633], ["Ge", 0.2472, 0.75, 0.2633], ["Si", 0.5027, 0.0, 0.2633], ["Ge", 0.7472, 0.25, 0.2633], ["Si", 0.5027, 0.5, 0.2633], ["Ge", 0.7472, 0.75, 0.2633], ["Si", 0.1223, 0.375, 0.2194], ["Ge", 0.3778, 0.125, 0.2194], ["Si", 0.1223, 0.875, 0.2194], ["Ge", 0.3778, 0.625, 0.2194], ["Si", 0.6223, 0.375, 0.2194], ["Ge", 0.8778, 0.125, 0.2194], ["Si", 0.6223, 0.875, 0.2194], ["Ge", 0.8778, 0.625, 0.2194], ["Si", 0.0027, 0.25, 0.1755], ["Ge", 0.2472, 0.0, 0.1755], ["Si", 0.0027, 0.75, 0.1755], ["Ge", 0.2472, 0.5, 0.1755], ["Si", 0.5027, 0.25, 0.1755], ["Ge", 0.7472, 0.0, 0.1755], ["Si", 0.5027, 0.75, 0.1755], ["Ge", 0.7472, 0.5, 0.1755], ["Si", 0.1223, 0.125, 0.1316], ["Ge", 0.3778, 0.375, 0.1316], ["Si", 0.1223, 0.625, 0.1316], ["Ge", 0.3778, 0.875, 0.1316], ["Si", 0.6223, 0.125, 0.1316], ["Ge", 0.8778, 0.375, 0.1316], ["Si", 0.6223, 0.625, 0.1316], ["Ge", 0.8778, 0.875, 0.1316], ["Si", 0.0003, 0.0026, 0.0876], ["Ge", 0.2495, 0.249, 0.0849], ["Si", 0.0062, 0.4999, 0.086], ["Ge", 0.2485, 0.7481, 0.0859], ["Si", 0.5052, 0.001, 0.0848], ["Ge", 0.7473, 0.2481, 0.0851], ["Si", 0.5038, 0.5013, 0.0876], ["Ge", 0.7464, 0.7512, 0.0883], ["Si", 0.1224, 0.3742, 0.0392], ["Ge", 0.3892, 0.1318, 0.0382], ["Si", 0.1183, 0.8766, 0.0443], ["Ge", 0.3901, 0.6305, 0.0417], ["Si", 0.6236, 0.381, 0.0423], ["Ge", 0.8779, 0.121, 0.04], ["Si", 0.624, 0.8697, 0.0411], ["Ge", 0.8863, 0.6371, 0.0456], ["Si", 0.0205, 0.2245, 0.9965], ["Ge", 0.239, 0.0063, 0.0005], ["Si", 0.9833, 0.7756, 0.9984], ["Ge", 0.2737, 0.492, 0.9983], ["Si", 0.4904, 0.2862, 0.9936], ["Ge", 0.761, 0.9775, 0.9946], ["Si", 0.5345, 0.7256, 0.9943], ["Ge", 0.7491, 0.5241, 0.003], ["O", 0.8298, 0.4759, 0.9586], ["Sc", 0.8534, 0.6628, 0.6131], ["O", 0.2721, 0.9541, 0.9488], ["O", 0.4483, 0.8334, 0.8731], ["O", 0.6087, 0.3001, 0.7023], ["La", 0.3185, 0.3868, 0.6393], ["O", 0.4179, 0.5931, 0.7486], ["La", 0.127, 0.112, 0.9049], ["O", 0.1295, 0.0786, 0.5663], ["O", 0.894, 0.9691, 0.692], ["La", 0.074, 0.5591, 0.5435], ["O", 0.3017, 0.0788, 0.8703], ["O", 0.147, 0.3332, 0.8827], ["O", 0.1515, 0.6423, 0.7364], ["La", 0.9761, 0.3361, 0.8151], ["La", 0.2961, 0.7201, 0.5828], ["La", 0.7008, 0.4746, 0.8214], ["O", 0.4445, 0.301, 0.866], ["O", 0.7859, 0.8316, 0.6222], ["La", 0.5236, 0.9366, 0.6209], ["O", 0.02, 0.8169, 0.7903], ["O", 0.2244, 0.2166, 0.4896], ["Sc", 0.2561, 0.0954, 0.6129], ["Sc", 0.0984, 0.6572, 0.8063], ["O", 0.569, 0.6507, 0.8179], ["O", 0.719, 0.5466, 0.6108], ["La", 0.0397, 0.4714, 0.9211], ["Sc", 0.3793, 0.6051, 0.8143], ["La", 0.8138, 0.1072, 0.744], ["O", 0.3874, 0.3842, 0.976], ["Sc", 0.7581, 0.846, 0.6877], ["O", 0.6128, 0.4929, 0.8949], ["Sc", 0.0796, 0.6228, 0.6751], ["O", 0.6942, 0.0231, 0.9474], ["La", 0.7438, 0.4591, 0.5408], ["O", 0.0684, 0.1503, 0.8345], ["O", 0.1537, 0.457, 0.6777], ["O", 0.3769, 0.0416, 0.6636], ["O", 0.6302, 0.117, 0.4559], ["O", 0.8738, 0.6453, 0.5512], ["O", 0.5364, 0.367, 0.7893], ["O", 0.1881, 0.9183, 0.7181], ["O", 0.0375, 0.9297, 0.8798], ["O", 0.0671, 0.365, 0.5687], ["O", 0.034, 0.0022, 0.4826], ["O", 0.9339, 0.7341, 0.6936], ["Sc", 0.2156, 0.4575, 0.7404], ["Sc", 0.4523, 0.4247, 0.9076], ["La", 0.2729, 0.2749, 0.8265], ["O", 0.6387, 0.6284, 0.9807], ["Sc", 0.5714, 0.209, 0.824], ["O", 0.4397, 0.9982, 0.483], ["Sc", 1.0, 0.9875, 0.8185], ["O", 0.3938, 0.5833, 0.8799], ["La", 0.0051, 0.2068, 0.529], ["O", 0.1299, 0.1271, 0.9853], ["O", 0.1075, 0.7821, 0.5471], ["O", 0.7969, 0.264, 0.4889], ["O", 0.2946, 0.5055, 0.5694], ["O", 0.7492, 0.7795, 0.7509], ["O", 0.8211, 0.2891, 0.5745], ["O", 0.6393, 0.0789, 0.5906], ["La", 0.2482, 0.9694, 0.5164], ["La", 0.2562, 0.7316, 0.9066], ["O", 0.8289, 0.0042, 0.8128], ["O", 0.1581, 0.2078, 0.6519], ["Sc", 0.5604, 0.6858, 0.8875], ["O", 0.2339, 0.4971, 0.8045], ["O", 0.715, 0.2746, 0.8498], ["O", 0.636, 0.6101, 0.4561], ["O", 0.2271, 0.7088, 0.6514], ["La", 0.1821, 0.1401, 0.7224], ["O", 0.6211, 0.0954, 0.7745], ["Sc", 0.5747, 0.622, 0.6394], ["O", 0.3383, 0.9388, 0.5813], ["Sc", 0.5831, 0.6973, 0.7501], ["O", 0.2639, 0.742, 0.8209], ["O", 0.34, 0.1199, 0.7741], ["O", 0.938, 0.557, 0.7912], ["Sc", 0.5037, 0.4295, 0.7288], ["O", 0.8806, 0.8672, 0.9764], ["O", 0.016, 0.0493, 0.7569], ["La", 0.499, 0.1262, 0.7172], ["O", 0.5513, 0.2534, 0.9487], ["O", 0.1273, 0.3138, 0.7618], ["O", 0.4806, 0.8492, 0.7646], ["O", 0.238, 0.549, 0.9478], ["O", 0.4726, 0.5019, 0.6648], ["O", 0.0734, 0.6505, 0.8728], ["La", 0.914, 0.7803, 0.8989], ["O", 0.4476, 0.4612, 0.4746], ["La", 0.4847, 0.0048, 0.919], ["Sc", 0.7729, 0.3752, 0.7101], ["O", 0.0129, 0.5775, 0.6169], ["O", 0.4949, 0.7304, 0.5996], ["O", 0.8036, 0.8088, 0.4766], ["O", 0.4814, 0.7698, 0.9494], ["O", 0.5888, 0.7471, 0.685], ["O", 0.9688, 0.259, 0.9501], ["O", 0.9649, 0.4615, 0.484], ["O", 0.8577, 0.058, 0.5511], ["La", 0.7546, 0.3103, 0.9192], ["O", 0.6604, 0.0056, 0.6806], ["O", 0.5465, 0.0462, 0.8532], ["O", 0.1254, 0.6108, 0.4555], ["O", 0.8228, 0.3133, 0.7658], ["O", 0.8866, 0.4267, 0.874], ["O", 0.0421, 0.7117, 0.9574], ["La", 0.3491, 0.9442, 0.8166], ["O", 0.9008, 0.4968, 0.6931], ["O", 0.589, 0.3228, 0.538], ["O", 0.3525, 0.2303, 0.5912], ["O", 0.8557, 0.2368, 0.6767], ["O", 0.7176, 0.7705, 0.8763], ["O", 0.3476, 0.3393, 0.7172], ["La", 0.9951, 0.358, 0.6383], ["Sc", 0.7027, 0.1783, 0.5436], ["La", 0.9181, 0.863, 0.5324], ["O", 0.2925, 0.776, 0.4869], ["La", 0.8192, 0.0725, 0.629], ["O", 0.6863, 0.5348, 0.7403], ["Sc", 0.8602, 0.6212, 0.7397], ["La", 0.3793, 0.34, 0.5294], ["Sc", 0.02, 0.8775, 0.7294], ["La", 0.3217, 0.7689, 0.7126], ["La", 0.6588, 0.8995, 0.8177]]}, "structure_after_r2scan": {"lattice_angstrom": [[11.106, 0.0, 0.0], [0.0, 11.106, 0.0], [0.0, 0.0, 31.641]], "sites_fractional": [["Si", 0.0421, 0.0315, 0.4341], ["Ge", 0.1978, 0.1988, 0.4355], ["Si", 0.0178, 0.5106, 0.4427], ["Ge", 0.2362, 0.7234, 0.4428], ["Si", 0.5101, 0.0267, 0.4442], ["Ge", 0.7327, 0.2297, 0.4409], ["Si", 0.5253, 0.5213, 0.4416], ["Ge", 0.7287, 0.7349, 0.4385], ["Si", 0.1179, 0.3709, 0.3958], ["Ge", 0.3762, 0.1277, 0.3949], ["Si", 0.1268, 0.87, 0.3956], ["Ge", 0.3827, 0.6221, 0.3959], ["Si", 0.6224, 0.3756, 0.3967], ["Ge", 0.8785, 0.1214, 0.3954], ["Si", 0.609, 0.8765, 0.3972], ["Ge", 0.8792, 0.6213, 0.3965], ["Si", 0.9987, 0.2499, 0.3511], ["Ge", 0.2503, 0.9973, 0.3514], ["Si", 0.0012, 0.7486, 0.3525], ["Ge", 0.2478, 0.4973, 0.3532], ["Si", 0.5021, 0.2523, 0.3522], ["Ge", 0.7433, 0.9954, 0.3533], ["Si", 0.4985, 0.751, 0.3515], ["Ge", 0.7487, 0.4979, 0.3523], ["Si", 0.1223, 0.125, 0.3071], ["Ge", 0.3778, 0.375, 0.3071], ["Si", 0.1223, 0.625, 0.3071], ["Ge", 0.3778, 0.875, 0.3071], ["Si", 0.6223, 0.125, 0.3071], ["Ge", 0.8778, 0.375, 0.3071], ["Si", 0.6223, 0.625, 0.3071], ["Ge", 0.8778, 0.875, 0.3071], ["Si", 0.0027, 0.0, 0.2633], ["Ge", 0.2472, 0.25, 0.2633], ["Si", 0.0027, 0.5, 0.2633], ["Ge", 0.2472, 0.75, 0.2633], ["Si", 0.5027, 0.0, 0.2633], ["Ge", 0.7472, 0.25, 0.2633], ["Si", 0.5027, 0.5, 0.2633], ["Ge", 0.7472, 0.75, 0.2633], ["Si", 0.1223, 0.375, 0.2194], ["Ge", 0.3778, 0.125, 0.2194], ["Si", 0.1223, 0.875, 0.2194], ["Ge", 0.3778, 0.625, 0.2194], ["Si", 0.6223, 0.375, 0.2194], ["Ge", 0.8778, 0.125, 0.2194], ["Si", 0.6223, 0.875, 0.2194], ["Ge", 0.8778, 0.625, 0.2194], ["Si", 0.0027, 0.25, 0.1755], ["Ge", 0.2472, 0.0, 0.1755], ["Si", 0.0027, 0.75, 0.1755], ["Ge", 0.2472, 0.5, 0.1755], ["Si", 0.5027, 0.25, 0.1755], ["Ge", 0.7472, 0.0, 0.1755], ["Si", 0.5027, 0.75, 0.1755], ["Ge", 0.7472, 0.5, 0.1755], ["Si", 0.1223, 0.125, 0.1316], ["Ge", 0.3778, 0.375, 0.1316], ["Si", 0.1223, 0.625, 0.1316], ["Ge", 0.3778, 0.875, 0.1316], ["Si", 0.6223, 0.125, 0.1316], ["Ge", 0.8778, 0.375, 0.1316], ["Si", 0.6223, 0.625, 0.1316], ["Ge", 0.8778, 0.875, 0.1316], ["Si", 0.9987, 0.0027, 0.0887], ["Ge", 0.2479, 0.2497, 0.0861], ["Si", 0.0042, 0.5008, 0.0873], ["Ge", 0.2472, 0.7491, 0.0872], ["Si", 0.5032, 0.002, 0.086], ["Ge", 0.7461, 0.2489, 0.0867], ["Si", 0.5017, 0.5024, 0.0887], ["Ge", 0.7449, 0.7523, 0.0893], ["Si", 0.1186, 0.3737, 0.0414], ["Ge", 0.3863, 0.1319, 0.0401], ["Si", 0.115, 0.8745, 0.0459], ["Ge", 0.3858, 0.6309, 0.0435], ["Si", 0.6215, 0.3802, 0.0445], ["Ge", 0.8737, 0.1208, 0.0424], ["Si", 0.6204, 0.8706, 0.043], ["Ge", 0.8835, 0.636, 0.047], ["Si", 0.0169, 0.223, 0.9999], ["Ge", 0.2352, 0.0063, 0.0043], ["Si", 0.9773, 0.7766, 0.0003], ["Ge", 0.2674, 0.4921, 0.0019], ["Si", 0.4855, 0.2873, 0.9969], ["Ge", 0.7558, 0.9797, 0.9975], ["Si", 0.5311, 0.7252, 0.9971], ["Ge", 0.7462, 0.5204, 0.0055], ["O", 0.8247, 0.4691, 0.9616], ["Sc", 0.8398, 0.6625, 0.6144], ["O", 0.2674, 0.9537, 0.9532], ["O", 0.4337, 0.8271, 0.8759], ["O", 0.5946, 0.2997, 0.7044], ["La", 0.3031, 0.3919, 0.6411], ["O", 0.4057, 0.5904, 0.7518], ["La", 0.1211, 0.109, 0.9079], ["O", 0.1158, 0.0781, 0.5675], ["O", 0.8847, 0.965, 0.6953], ["La", 0.0601, 0.5588, 0.5466], ["O", 0.2937, 0.0671, 0.8738], ["O", 0.1548, 0.3257, 0.8907], ["O", 0.1381, 0.6384, 0.739], ["La", 0.9621, 0.3306, 0.8146], ["La", 0.285, 0.7211, 0.5844], ["La", 0.6872, 0.4681, 0.8229], ["O", 0.4354, 0.2933, 0.8689], ["O", 0.7766, 0.8313, 0.625], ["La", 0.5095, 0.9428, 0.6232], ["O", 0.0079, 0.8137, 0.7943], ["O", 0.2172, 0.2129, 0.491], ["Sc", 0.2409, 0.0975, 0.6147], ["Sc", 0.0859, 0.6525, 0.8081], ["O", 0.5573, 0.646, 0.8212], ["O", 0.7029, 0.5499, 0.6112], ["La", 0.0353, 0.4654, 0.9219], ["Sc", 0.3664, 0.5999, 0.8168], ["La", 0.8031, 0.1039, 0.7461], ["O", 0.3825, 0.3861, 0.981], ["Sc", 0.7473, 0.842, 0.6906], ["O", 0.6023, 0.49, 0.8983], ["Sc", 0.0644, 0.6194, 0.6775], ["O", 0.6897, 0.0315, 0.9516], ["La", 0.7278, 0.4631, 0.5422], ["O", 0.0582, 0.1507, 0.8389], ["O", 0.1373, 0.4532, 0.6809], ["O", 0.3587, 0.0418, 0.6666], ["O", 0.6222, 0.1161, 0.4555], ["O", 0.8629, 0.6473, 0.5525], ["O", 0.5196, 0.3639, 0.7917], ["O", 0.1839, 0.9121, 0.7263], ["O", 0.0312, 0.9265, 0.883], ["O", 0.0653, 0.3649, 0.5708], ["O", 0.0251, 0.004, 0.4839], ["O", 0.9226, 0.7321, 0.6973], ["Sc", 0.203, 0.4531, 0.7423], ["Sc", 0.4422, 0.4186, 0.9097], ["La", 0.2623, 0.2738, 0.8288], ["O", 0.6363, 0.6281, 0.9859], ["Sc", 0.5572, 0.2033, 0.8254], ["O", 0.431, 0.9958, 0.4838], ["Sc", 0.9909, 0.9865, 0.8216], ["O", 0.3816, 0.5765, 0.8825], ["La", 0.9934, 0.211, 0.5308], ["O", 0.127, 0.1269, 0.9901], ["O", 0.0965, 0.7856, 0.549], ["O", 0.7845, 0.2641, 0.4913], ["O", 0.2898, 0.5072, 0.5719], ["O", 0.7376, 0.775, 0.7541], ["O", 0.8147, 0.2961, 0.5769], ["O", 0.63, 0.0844, 0.5946], ["La", 0.2357, 0.97, 0.5187], ["La", 0.2444, 0.7309, 0.9069], ["O", 0.8201, 0.0031, 0.8178], ["O", 0.139, 0.2028, 0.6541], ["Sc", 0.5493, 0.6805, 0.8886], ["O", 0.2205, 0.492, 0.8071], ["O", 0.6993, 0.2699, 0.8523], ["O", 0.6349, 0.609, 0.4589], ["O", 0.2122, 0.7029, 0.6531], ["La", 0.1726, 0.136, 0.7239], ["O", 0.611, 0.0912, 0.7765], ["Sc", 0.561, 0.6233, 0.6419], ["O", 0.3247, 0.943, 0.5832], ["Sc", 0.5717, 0.693, 0.7529], ["O", 0.2507, 0.7353, 0.825], ["O", 0.3322, 0.1212, 0.7774], ["O", 0.925, 0.5529, 0.7939], ["Sc", 0.4899, 0.4283, 0.7308], ["O", 0.8733, 0.8683, 0.9804], ["O", 0.0063, 0.0463, 0.7604], ["La", 0.4874, 0.1261, 0.7195], ["O", 0.5427, 0.2527, 0.952], ["O", 0.1166, 0.3084, 0.7639], ["O", 0.4699, 0.8431, 0.768], ["O", 0.2281, 0.551, 0.9528], ["O", 0.457, 0.5065, 0.6683], ["O", 0.0613, 0.6442, 0.8753], ["La", 0.9044, 0.7776, 0.8994], ["O", 0.4481, 0.4628, 0.4778], ["La", 0.4723, 0.0003, 0.9194], ["Sc", 0.7586, 0.3726, 0.7116], ["O", 0.9979, 0.5748, 0.6189], ["O", 0.4786, 0.7376, 0.6051], ["O", 0.7923, 0.8121, 0.4793], ["O", 0.4766, 0.7681, 0.9527], ["O", 0.5792, 0.7428, 0.6887], ["O", 0.9634, 0.2547, 0.9539], ["O", 0.9635, 0.4549, 0.4852], ["O", 0.8463, 0.0615, 0.554], ["La", 0.7467, 0.303, 0.9203], ["O", 0.65, 0.0024, 0.6838], ["O", 0.5352, 0.0402, 0.8547], ["O", 0.1215, 0.6091, 0.4562], ["O", 0.8059, 0.3112, 0.768], ["O", 0.881, 0.4152, 0.8765], ["O", 0.0336, 0.7126, 0.9595], ["La", 0.3354, 0.9386, 0.817], ["O", 0.8858, 0.4951, 0.695], ["O", 0.5775, 0.3242, 0.5422], ["O", 0.3382, 0.2336, 0.5938], ["O", 0.843, 0.2333, 0.6798], ["O", 0.7058, 0.7696, 0.88], ["O", 0.3346, 0.3371, 0.7189], ["La", 0.9803, 0.3548, 0.6399], ["Sc", 0.6948, 0.1823, 0.5481], ["La", 0.909, 0.8671, 0.5356], ["O", 0.2872, 0.7701, 0.491], ["La", 0.8103, 0.0678, 0.6323], ["O", 0.6731, 0.5302, 0.7434], ["Sc", 0.8472, 0.6171, 0.7421], ["La", 0.3681, 0.3412, 0.5323], ["Sc", 0.0119, 0.8737, 0.7334], ["La", 0.3136, 0.7621, 0.7129], ["La", 0.6502, 0.8954, 0.8192]]}, "definitions": "The barrier for holes is the channel's valence edge less the insulator's, and that for electrons is the insulator's conduction edge less the channel's. By our own rule, the glass's valence edge passes over one filled level for every 20 anions, which in oxides usually puts it 0.2 to 0.7 eV under the highest, and with nitrogen can put it further. Its conduction edge passes over up to as many empty levels that are spread over fewer than ten atoms.", "run_times": ["r²SCAN and HSE06 on the channel's crystal in our DFT code (8 atoms): 40 s on 16 vCPUs (AMD EPYC).", "melt, quench and vibrations of the glass with PET-MAD, 6 runs (100 atoms): 939 to 1,345 s each on 4 vCPUs (Intel Xeon).", "r²SCAN relaxation of the glass in our DFT code, 6 runs (100 atoms): 107 to 653 s each on 16 vCPUs (AMD EPYC, Intel Xeon).", "levels of the glass in our DFT code, once with HSE06 and twice with dielectric-dependent PBE0, 6 runs (100 atoms): 253 to 316 s each on 16 vCPUs (AMD EPYC).", "melt and quench of the insulator on the channel with PET-MAD, 10 runs (214 atoms): 508 to 1,032 s each on 16 vCPUs (AMD EPYC, Intel Xeon).", "r²SCAN relaxation of the stack in our DFT code, 10 runs (214 atoms): 209 to 1,281 s each on 16 vCPUs (AMD EPYC, Intel Xeon)."]}